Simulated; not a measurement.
{"formula": "PdAs2O6", "space_group": "P-31m", "property": "electric field gradients and quadrupole couplings", "method": {"name": "r²SCAN", "program": "dft", "known_error": "In our tests on 74 crystals, none a known magnet or with a U, 83 quadrupole couplings lay typically 10% from the measured ones, but small ones can be far off, and in four salts with nearly degenerate d orbitals Fe's Mössbauer splittings were mostly 1.6 to 3 times too large."}, "notes": ["The gradients are for atoms at rest. Vzz is the tensor's principal value of largest size. A coupling is the size of eQVzz/h, for the isotope's tabulated quadrupole moment Q (Stone, IAEA, INDC(NDS)-0833, 2021).", "The gradients are those of the magnetic state, whose order, uneven filling of the orbitals or slight distortion can give a site a gradient or an asymmetry that the structure's symmetry forbids. Where it makes a site's atoms differ, the largest is given. An NQR line leaves out the hyperfine field of that order, which would split it.", "The remaining notes are on the crystal's structure and ground state.", "r²SCAN can choose the wrong magnetic order, or give one to a crystal that really has none."], "caution": "The crystal's structure or ground state is in some doubt; see the notes after the results.", "structure": {"cell": {"a": 4.842, "c": 4.688}, "sites": [["Pd", "1a", 0, 0, 0], ["As", "2d", "1/3", "2/3", 0.5], ["O", "6k", 0.3719, 0, 0.2838]], "relaxed_in": "r²SCAN", "starting_structure": "a calculated one from the Materials Project"}, "values": {"sites": {"Pd": {"Vzz_1e21_V_per_m2": null}, "As": {"Vzz_1e21_V_per_m2": 2.28, "asymmetry": 0.0, "Vzz_axis": "along c", "isotope": "75As", "quadrupole_coupling_size_MHz": 17.1, "highest_NQR_line_MHz": 8.57}, "O": {"Vzz_1e21_V_per_m2": -13.7, "asymmetry": 0.41, "isotope": "17O", "quadrupole_coupling_size_MHz": 8.48, "highest_NQR_line_MHz": 2.47}}}, "ground_state": {"method": "r²SCAN", "program": "dft", "energy_above_hull_meV_per_atom": 0, "magnetic_order": "antiferromagnetic"}, "notes_on_the_results": {"notes": ["In 10²¹ V/m², Vzz comes out as −1.55 (asymmetry 0.00) at Pd. That isn't given as a value, since it's what is left of large parts that cancel, on which our codes have disagreed.", "By Löwdin's projections, As's p orbital along the axis of Vzz holds 0.65 electrons, and the two across it 0.66 each on average. These counts move charge from anions to cations, so they compare only between sites with like neighbours, and to about 0.03 electron. So small an imbalance says little about the gradient.", "The remaining notes are on the crystal's structure and ground state.", "Without a U, the gap in r²SCAN of a compound with moments on an open d shell can be several times too narrow."]}, "run_times": {"this_property": ["r²SCAN single point with electric field gradients (18 atoms, 256 k-points, spin-polarised): 15 s on 16 vCPUs (Intel Xeon).", "r²SCAN single point (18 atoms, 256 k-points, spin-polarised): 8 s on 16 vCPUs (AMD EPYC).", "Together these used 6.1 vCPU-minutes."]}}